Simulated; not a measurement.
{"material": "amorphous Ba₀.₆Ca₀.₄O₁ on GaN", "family": "amorphous insulators on GaN and silicon carbide", "design": {"channel": "GaN", "host": "Ba", "guest": "Ca", "share": 0.4, "nitrogen": 0}, "what": "one cell of amorphous Ba₀.₆Ca₀.₄O₁", "formula": "Ba29Ca19O48", "method": "Quenched from the melt with the learned potential PET-MAD, which also gave the vibrations, and relaxed with its cell in r²SCAN (our DFT code). The gap with vibrations is from one snapshot, so its difference from the gap at rest is noisy. A gap is at Γ. It passes over one filled level for every 20 anions, and up to as many empty ones that are spread over fewer than ten atoms. Our DFT code is version 0.2.0, and VASP is version 6.6.1, in our patched build r10. PET-MAD gives forces in two ways, as the gradient of its energy and by a quicker direct prediction, which needn't agree with it. This cell was quenched with the gradient, and the glasses in the method's own check against measurements with the direct forces. The optical permittivity is from r²SCAN in VASP.", "check_against_measurements": {"summary": "Barriers for holes were compared with 18 photoemission values from three groups, mostly of simple oxides on GaN. A change of insulator within one group's values was 0.63 eV off, against 1.03 eV for predicting no change, but among the metal oxides alone it was hardly better than predicting no change. Barriers for electrons failed the same check (1.6 eV off, no better than no change), and oxynitrides, the interface's own dipole and the other properties are unchecked.", "properties": {"barrier for holes": {"bar": "missed, with an error in a change of 0.63 eV, where 0.5 was allowed and predicting no change gives 1.03", "least_change_taken_as_resolved": "0.65 eV"}}, "failed": {"barrier for electrons": "an error in a change of 1.63 eV, against a bar of 0.50 and 1.60 for predicting no change"}}, "known_limit": "Against 12 measured cases on GaN and SiC, ten of this method's conduction edges were within about 0.8 eV, as often high as low. MgO's was about 3 eV too low, and that of an oxide of Al and Ti 1.5 eV too high. So a change in the barrier for electrons between insulators was no better than predicting none.", "caveats": ["By our own rule, a cell is partly crystallised if its cations' strongest Bragg peak is over half a perfect crystal's. Glassy ones have 0.15 to 0.4 of it, and some lie between.", "The hybrid's gaps of these glasses can miss those of real films by about 2 eV either way. Silica's is 9.9 eV against a measured 8.9 (Afanas'ev and Stesmans, 2000), and MgO's barriers on GaN are 2.3 eV for holes and 0.1 for electrons, against a measured 1.2 and 2.8 (Supardan and colleagues, 2019)."], "quench_ps": 14.1, "partly_crystallised": false, "density_g_cm3": 4.357, "optical_permittivity_zz": 3.519, "gap_ev": {"r2scan": 2.444, "hse06": 3.293, "dielectric_dependent_pbe0": 4.283, "dielectric_dependent_pbe0_with_vibrations": 4.089}, "cations": {"Ba": {"anions_around": 4.69, "median_bond_angstrom": 2.649}, "Ca": {"anions_around": 4.263, "median_bond_angstrom": 2.278}}, "largest_force_left_ev_angstrom": 0.041, "structure_from_learned_potential": {"lattice_angstrom": [[12.787, 0.0, 0.0], [0.0, 12.787, 0.0], [0.0, 0.0, 12.787]], "sites_fractional": [["O", 0.8109, 0.5783, 0.2869], ["O", 0.675, 0.9708, 0.8689], ["Ba", 0.9195, 0.3424, 0.6376], ["Ba", 0.6429, 0.0211, 0.6715], ["O", 0.2333, 0.5475, 0.1117], ["Ca", 0.0882, 0.7645, 0.2419], ["Ca", 0.4121, 0.4948, 0.1367], ["Ca", 0.3654, 0.7135, 0.4357], ["Ba", 0.8188, 0.8474, 0.7848], ["Ba", 0.2118, 0.395, 0.56], ["O", 0.3384, 0.5508, 0.4896], ["Ca", 0.1383, 0.102, 0.5021], ["O", 0.4117, 0.2905, 0.5328], ["Ba", 0.6354, 0.3006, 0.5759], ["Ca", 0.3582, 0.9345, 0.6427], ["O", 0.5494, 0.2262, 0.7558], ["Ba", 0.0308, 0.0733, 0.7452], ["Ca", 0.7622, 0.252, 0.8062], ["O", 0.3521, 0.3831, 0.264], ["O", 0.4446, 0.9335, 0.304], ["Ba", 0.8617, 0.8287, 0.5097], ["O", 0.132, 0.922, 0.1819], ["Ca", 0.848, 0.7334, 0.2126], ["Ba", 0.6207, 0.5864, 0.016], ["Ba", 0.2707, 0.7392, 0.0641], ["O", 0.4519, 0.6592, 0.0815], ["Ba", 0.2326, 0.2342, 0.197], ["O", 0.4786, 0.4246, 0.9911], ["O", 0.2465, 0.7509, 0.31], ["O", 0.4266, 0.8942, 0.0524], ["Ca", 0.9633, 0.281, 0.3425], ["O", 0.3723, 0.1483, 0.0851], ["Ba", 0.3748, 0.1817, 0.6838], ["Ba", 0.1543, 0.8256, 0.7601], ["Ba", 0.4774, 0.4293, 0.3988], ["Ca", 0.6438, 0.6207, 0.2765], ["O", 0.7434, 0.9796, 0.4502], ["Ba", 0.7232, 0.9244, 0.0568], ["O", 0.5905, 0.4713, 0.2128], ["O", 0.7029, 0.8031, 0.6318], ["Ba", 0.8854, 0.1974, 0.0465], ["Ba", 0.4838, 0.8095, 0.8696], ["Ba", 0.103, 0.3117, 0.8703], ["Ba", 0.2282, 0.5318, 0.314], ["O", 0.7195, 0.4077, 0.7292], ["O", 0.8382, 0.2751, 0.2217], ["O", 0.7678, 0.1762, 0.6403], ["O", 0.1962, 0.9955, 0.6323], ["O", 0.8526, 0.3725, 0.4474], ["O", 0.4735, 0.0398, 0.5639], ["O", 0.3953, 0.7716, 0.5984], ["O", 0.6756, 0.2749, 0.9553], ["O", 0.0692, 0.4211, 0.3157], ["O", 0.0791, 0.2807, 0.0637], ["Ba", 0.327, 0.5282, 0.8997], ["Ba", 0.2839, 0.0125, 0.9611], ["Ca", 0.467, 0.025, 0.158], ["O", 0.1005, 0.954, 0.8993], ["Ba", 0.4382, 0.1433, 0.4018], ["O", 0.0323, 0.4939, 0.5967], ["O", 0.9142, 0.961, 0.6377], ["O", 0.4999, 0.5558, 0.7789], ["Ca", 0.5693, 0.384, 0.8408], ["Ca", 0.2678, 0.9331, 0.3013], ["Ca", 0.986, 0.9881, 0.2757], ["O", 0.9804, 0.1123, 0.401], ["Ca", 0.8595, 0.0835, 0.5279], ["Ca", 0.7438, 0.3944, 0.302], ["O", 0.4083, 0.9879, 0.8069], ["O", 0.043, 0.4875, 0.8968], ["O", 0.2447, 0.0977, 0.361], ["O", 0.7259, 0.6847, 0.8776], ["O", 0.6179, 0.2684, 0.36], ["O", 0.6274, 0.0763, 0.1325], ["O", 0.9326, 0.2286, 0.8433], ["Ba", 0.5471, 0.1117, 0.9223], ["Ba", 0.5714, 0.8667, 0.4651], ["O", 0.6754, 0.7535, 0.1629], ["Ca", 0.3745, 0.6043, 0.6589], ["O", 0.1025, 0.2311, 0.6229], ["Ba", 0.9147, 0.6324, 0.9334], ["O", 0.8966, 0.0028, 0.124], ["Ba", 0.049, 0.4645, 0.1096], ["Ba", 0.5652, 0.2909, 0.1205], ["Ca", 0.4969, 0.7879, 0.1964], ["Ba", 0.7301, 0.1167, 0.2959], ["O", 0.9835, 0.7352, 0.0962], ["O", 0.2456, 0.4968, 0.7244], ["O", 0.9509, 0.8197, 0.3273], ["O", 0.5198, 0.7031, 0.3583], ["Ba", 0.6733, 0.6074, 0.7049], ["Ca", 0.0219, 0.9068, 0.0451], ["O", 0.2971, 0.7315, 0.8682], ["Ca", 0.0833, 0.5651, 0.7416], ["Ba", 0.9508, 0.5407, 0.425], ["O", 0.9927, 0.7159, 0.7817]]}, "structure_after_r2scan": {"lattice_angstrom": [[12.683, -0.008, 0.113], [-0.008, 12.895, 0.02], [0.113, 0.02, 12.845]], "sites_fractional": [["O", 0.8105, 0.5823, 0.2921], ["O", 0.6778, 0.9687, 0.8698], ["Ba", 0.9225, 0.3372, 0.6379], ["Ba", 0.6448, 0.0192, 0.6711], ["O", 0.2317, 0.5476, 0.1149], ["Ca", 0.0862, 0.7657, 0.2403], ["Ca", 0.4101, 0.4966, 0.1377], ["Ca", 0.3614, 0.7125, 0.4349], ["Ba", 0.8193, 0.8443, 0.7819], ["Ba", 0.217, 0.3946, 0.5644], ["O", 0.3379, 0.5498, 0.4895], ["Ca", 0.1397, 0.1023, 0.4999], ["O", 0.4103, 0.287, 0.5334], ["Ba", 0.6382, 0.298, 0.5752], ["Ca", 0.3582, 0.933, 0.6452], ["O", 0.5506, 0.2255, 0.7573], ["Ba", 0.0313, 0.0735, 0.7447], ["Ca", 0.7608, 0.2509, 0.8051], ["O", 0.3506, 0.3836, 0.2644], ["O", 0.4461, 0.9331, 0.3046], ["Ba", 0.8595, 0.8309, 0.507], ["O", 0.1356, 0.9203, 0.1769], ["Ca", 0.8464, 0.7359, 0.215], ["Ba", 0.6203, 0.585, 0.0165], ["Ba", 0.2697, 0.7397, 0.0662], ["O", 0.4514, 0.6599, 0.0815], ["Ba", 0.236, 0.2333, 0.1944], ["O", 0.4771, 0.4263, 0.9917], ["O", 0.2446, 0.7499, 0.3084], ["O", 0.4253, 0.8945, 0.0562], ["Ca", 0.9618, 0.2824, 0.3422], ["O", 0.3785, 0.1484, 0.0816], ["Ba", 0.3751, 0.177, 0.6868], ["Ba", 0.1545, 0.8261, 0.762], ["Ba", 0.4768, 0.4249, 0.3982], ["Ca", 0.6424, 0.6208, 0.277], ["O", 0.7405, 0.9833, 0.4531], ["Ba", 0.7253, 0.9236, 0.0562], ["O", 0.5905, 0.4726, 0.2124], ["O", 0.7015, 0.8011, 0.6315], ["Ba", 0.8849, 0.1989, 0.0444], ["Ba", 0.4867, 0.8129, 0.8741], ["Ba", 0.1051, 0.3137, 0.868], ["Ba", 0.2248, 0.5309, 0.3155], ["O", 0.7184, 0.4057, 0.728], ["O", 0.8399, 0.2776, 0.2198], ["O", 0.7707, 0.1761, 0.6406], ["O", 0.1978, 0.9976, 0.6313], ["O", 0.8461, 0.3705, 0.4474], ["O", 0.4745, 0.0382, 0.5663], ["O", 0.3923, 0.7726, 0.5947], ["O", 0.6757, 0.2763, 0.9549], ["O", 0.0635, 0.4242, 0.3154], ["O", 0.0841, 0.2794, 0.0608], ["Ba", 0.328, 0.5341, 0.9001], ["Ba", 0.2827, 0.0114, 0.9645], ["Ca", 0.4677, 0.0247, 0.159], ["O", 0.099, 0.9549, 0.8987], ["Ba", 0.439, 0.1399, 0.4044], ["O", 0.0324, 0.4911, 0.5987], ["O", 0.9139, 0.9612, 0.6354], ["O", 0.4999, 0.5553, 0.7775], ["Ca", 0.5681, 0.383, 0.8407], ["Ca", 0.2686, 0.931, 0.2988], ["Ca", 0.9917, 0.9929, 0.2733], ["O", 0.9818, 0.1149, 0.3991], ["Ca", 0.8609, 0.0835, 0.5266], ["Ca", 0.7417, 0.3927, 0.3008], ["O", 0.4085, 0.9891, 0.8082], ["O", 0.0432, 0.4875, 0.8981], ["O", 0.2444, 0.0942, 0.3553], ["O", 0.7272, 0.6844, 0.8786], ["O", 0.6153, 0.2667, 0.3544], ["O", 0.6295, 0.0756, 0.13], ["O", 0.934, 0.2312, 0.84], ["Ba", 0.5494, 0.1111, 0.9233], ["Ba", 0.5681, 0.8643, 0.4672], ["O", 0.6753, 0.7525, 0.1623], ["Ca", 0.3761, 0.6064, 0.6576], ["O", 0.1037, 0.2294, 0.621], ["Ba", 0.9146, 0.6329, 0.9378], ["O", 0.8973, 0.0073, 0.1259], ["Ba", 0.0494, 0.4607, 0.1094], ["Ba", 0.5635, 0.291, 0.1208], ["Ca", 0.4959, 0.7871, 0.1971], ["Ba", 0.732, 0.1148, 0.2928], ["O", 0.9813, 0.7392, 0.0963], ["O", 0.2462, 0.5005, 0.7265], ["O", 0.9498, 0.8268, 0.3246], ["O", 0.5173, 0.7035, 0.3574], ["Ba", 0.6767, 0.6053, 0.7076], ["Ca", 0.0204, 0.9082, 0.0455], ["O", 0.2972, 0.7371, 0.8702], ["Ca", 0.0816, 0.5645, 0.7422], ["Ba", 0.9451, 0.5373, 0.4299], ["O", 0.9925, 0.7147, 0.7833]]}, "run_times": ["r²SCAN and HSE06 on the channel's crystal in our DFT code (4 atoms): 11 s on 16 vCPUs (Intel Xeon).", "melt and quench of the insulator on the channel with PET-MAD, 10 runs (277 atoms): 812 to 1,783 s each on 16 vCPUs (AMD EPYC).", "r²SCAN relaxation of the stack in our DFT code, 10 runs (367 atoms): 680 to 2,554 s each on 16 vCPUs (Intel Xeon).", "melt, quench and vibrations of the glass with PET-MAD, on its energy's gradient, 6 runs (96 atoms): 2,388 to 3,480 s each on 4 vCPUs (AMD EPYC).", "r²SCAN relaxation of the glass in our DFT code, 6 runs (96 atoms): 109 to 918 s each on 16 vCPUs (AMD EPYC, Intel Xeon).", "levels of the glass in our DFT code, once with HSE06 and twice with dielectric-dependent PBE0, 6 runs (96 atoms): 302 to 595 s each on 16 vCPUs (AMD EPYC, Intel Xeon)."]}